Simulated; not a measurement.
{"material": "P4/nmm LaOCl(001) on Pm-3m RuAl(100)", "what": "A dielectric film's permittivity, and the inverse capacitance of its ideal interface, calculated in r²SCAN+rVV10", "check_against_measurements": "The interface capacitance from this method failed its check against measurements, so it is only an ideal, abrupt interface's and shouldn't be taken for a real device's. On six measured capacitors it did worse than guessing, being about 60 m²/F too low for two of amorphous Al₂O₃, for which sapphire stood in, and from 7 too low to 9 too high for the others. The permittivities were far better than guessing, but also missed the bars that were set beforehand: the static one through a few crystals with soft modes, and the electronic one narrowly.", "cell": {"method": "Both lattices are from r²SCAN+rVV10 in VASP, and the electrode is strained to fit the film. This is the pair's smallest fit, whose faces needn't be those that would grow. The learned potential PET-MAD, with D3's dispersion, relaxed 32 placings and chose the endings and how the two lie. r²SCAN+rVV10 in our DFT code then relaxed the stack to 0.01 eV/Å, within any symmetry that it nearly had, and with the electrode's last 3 Å held where that potential left it. The DFT runs have no spin. It wasn't searched for unstable modes, and nothing tests whether the two would react.", "film": {"bulk_lattice_lengths_A": [4.099, 4.099, 6.889], "atoms": 30, "thickness_between_outer_atoms_A": 32.8, "plane_at_the_interface_before_relaxing": "1 Cl"}, "electrode": {"bulk_lattice_lengths_A": [2.979, 2.979, 2.979], "atoms": 16, "thickness_between_outer_atoms_A": 10.5, "plane_at_the_interface_before_relaxing": "2 Ru", "strain_in_the_plane": "−2.7% and −2.7%"}, "shortest_distance_across": "2.48 Å, from the electrode's Ru to the film's Cl"}, "definitions": "The permittivity is along the film's normal. For a film of thickness t, 1/C per area is t/(ε ε₀) plus this one interface's inverse capacitance, and a capacitor's other interface adds its own. t counts from where the film would begin if all its atoms had the density of its middle, and each Å by which that plane is moved into the film adds 11.29/ε m²/F. A negative value only means that the film acts thinner than t. The added oxide thickness is the same quantity in Å of SiO₂. The electrode's imperfect screening is included. A small part of that, the Fermi level's rise within its bands, was worked out from its levels outside the program. Here t counts from 0.97 Å above the electrode's highest atom. Our DFT code's own output counts t from the input's dielectric_boundary, midway between the two sides, and lacks that small part, so it prints another value.", "with_relaxed_ions": {"method": "r²SCAN+rVV10, on 6×6 k-points with 0.15 eV of Gaussian smearing. A charged sheet over the film draws in 3×10¹² electrons per cm², and the values come from a straight line through the potential's change in the film. The ions relax in its field, at 0 K, with the film free along its normal and in shear but clamped in its plane. Constant forces cancel those that the first relaxation left.", "program": "Our DFT code (PAW, 500 eV)", "known_error": "The permittivity was a median of 4% from measurements at room temperature, on 39 crystals, but four of the five measured above 30 came out 18 to 110% too high. The inverse capacitance failed its check, and in trials on about 40 stacks a thicker film, a tighter relaxation or an electrode's finer k-mesh moved it by up to 0.8 m²/F, but for one that then fell into another structure.", "errors_from_the_lines_bend_and_any_leak_alone": {"permittivity": 0.03, "inverse_capacitance_m2_per_F": 0.05}, "static_permittivity": 10.5, "inverse_interface_capacitance_m2_per_F": -0.9, "added_oxide_thickness_A": -0.3}, "with_frozen_ions": {"method": "r²SCAN+rVV10, on 6×6 k-points with 0.15 eV of Gaussian smearing. A charged sheet over the film draws in 3×10¹² electrons per cm², and the values come from a straight line through the potential's change in the film. The ions are frozen.", "program": "Our DFT code (PAW, 500 eV)", "known_error": "The permittivity was 5% too high on average, against 36 measured crystals. This inverse capacitance wasn't compared with measurements. A k-mesh twice as fine moved it by up to 0.3 m²/F on ten electrodes. VASP repeated it within 0.5 on five of the six stacks that had a value in both codes.", "errors_from_the_lines_bend_and_any_leak_alone": {"permittivity": 0.003, "inverse_capacitance_m2_per_F": 0.04}, "electronic_permittivity": 3.95, "inverse_interface_capacitance_m2_per_F": -2.8, "added_oxide_thickness_A": -1.0}, "bulk_crystal": {"method": "The dielectric response of the film's bulk crystal in r²SCAN+rVV10, along the film's normal, at 0 K and in a fixed cell", "program": "our DFT code", "known_error": "Against measurements, the electronic value was 5% too high on average (41 crystals). The static one was a median of 5% off (43), but up to 60% too high where a mode is soft, and over three times too high in rutile.", "pressure_at_this_lattice_GPa": 0.2, "static_permittivity": 10.5, "electronic_permittivity": 3.95}, "structure": {"about": "As relaxed above. The first 30 atoms are the film's.", "cell_in_the_plane_A": [[4.099, 0.0], [0.0, 4.099]], "symbols": "Cl La O O La Cl Cl La O O La Cl Cl La O O La Cl Cl La O O La Cl Cl La O O La Cl Al Ru Al Ru Al Ru Al Ru Al Ru Al Ru Al Ru Al Ru", "positions_A": "2.05 0.00 51.10; 0.00 2.05 49.70; 0.00 0.00 48.49; 2.05 2.05 48.49; 2.05 0.00 47.27; 0.00 2.05 45.94; 2.05 0.00 44.13; 0.00 2.05 42.80; 0.00 0.00 41.58; 2.05 2.05 41.58; 2.05 0.00 40.37; 0.00 2.05 39.04; 2.05 0.00 37.23; 0.00 2.05 35.90; 0.00 0.00 34.68; 2.05 2.05 34.68; 2.05 0.00 33.47; 0.00 2.05 32.14; 2.05 0.00 30.33; 0.00 2.05 29.00; 0.00 0.00 27.79; 2.05 2.05 27.79; 2.05 0.00 26.57; 0.00 2.05 25.24; 2.05 0.00 23.44; 0.00 2.05 22.11; 0.00 4.10 20.89; 2.05 2.05 20.89; 2.05 0.00 19.68; 0.00 2.05 18.34; 1.03 3.08 6.00; 1.03 1.03 7.34; 1.03 3.08 8.89; 1.03 1.03 10.42; 1.02 3.07 11.93; 1.05 1.01 13.45; 0.97 3.02 14.94; 1.16 0.90 16.47; 3.08 1.03 6.00; 3.08 3.08 7.34; 3.08 1.03 8.89; 3.07 3.08 10.42; 3.09 1.04 11.93; 3.06 3.10 13.45; 3.14 1.09 14.94; 2.95 3.21 16.47"}, "run_times": ["structure search with the learned potential PET-MAD and D3 (46 atoms): 80 s on 16 vCPUs (AMD EPYC).", "r²SCAN+rVV10 relaxation of the stack in our DFT code (46 atoms): 92 s on 16 vCPUs (AMD EPYC).", "r²SCAN+rVV10 gating of the stack with frozen ions in our DFT code (46 atoms): 138 s on 16 vCPUs (AMD EPYC).", "r²SCAN+rVV10 gating of the stack with relaxed ions in our DFT code (46 atoms): 530 s on 16 vCPUs (AMD EPYC).", "r²SCAN+rVV10 dielectric response of the bulk crystal in our DFT code (6 atoms): 34 s on 16 vCPUs (AMD EPYC)."]}